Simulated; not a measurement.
{"fragment": "AlH(CH3)2", "formula": "AlC2H7", "covered_by": "I*, 10 in the cell, or 6.8 a nm²", "face": "θ-CuAl₂(001)", "about": "Part of a network of reactions for the thermal atomic layer deposition of CuAl2 on itself. The slab was cut from the crystal at rev-vdW-DF2's lattice (a = 6.044, c = 4.870 Å), and is 7.1 Å thick, with its lowest 55% of atoms held and Al outermost. In rev-vdW-DF2 it had the lowest surface energy of 29 endings of 9 low-index faces that aren't polar, each in its smallest cell, at chemical potentials midway between those of the film's equilibria with its two neighbouring solids. In rev-vdW-DF2's tests of this slab with Cl, CO and an adatom, a finer k-mesh than the energies' moved an energy of adsorption by up to 0.07 eV (5.8%), a wider cell (where the site was the same) by 0.02 eV (1.8%), and more held layers by 0.10 eV (8.0%), where the percentages are of those energies' mean size. The film is taken to be this form of the crystal, though it may grow in another, or be amorphous.", "method": "Plane-wave PAW DFT in our DFT code. rev-vdW-DF2 made the structures and vibrations, from starts that learned potentials proposed, and r²SCAN+rVV10, optB88-vdW and RPBE are single points on those structures. optB88-vdW is close kin to rev-vdW-DF2, so their agreement shows little. RPBE has no dispersion, so it binds large fragments too weakly, to the slab and to each other. A star marks what is adsorbed. Energies are electronic, with no zero-point energy unless they say so. PET-MAD ran with D3 dispersion. The slab is Al64Cu24, with its lowest 48 atoms held, in a cell of 1.46 nm² by 27.5 Å, with a dipole correction. Its k-mesh is 3×3 for structures and 3×3 for energies, which are extrapolated from a Gaussian smearing of 0.2 eV. Each energy had a search for lower electronic states. rev-vdW-DF2's also tested for a magnet, and the other methods have spin only where it found one. In a bond or a structure the slab's atoms are marked (s) and the layer's (l), and z is from the slab's highest atom under the layer alone. Atoms count as bonded within 1.22 times the sum of their covalent radii plus 0.1 Å, and hollows of different stacking aren't told apart. Wavenumbers are with the slab held still, so by the reduced mass the stretch of a bond to one of its atoms is too low, by up to about half where that atom is much the lighter. The layer is held still too, so the stretch of a heavy atom's bond to one of its light atoms can be several times too low. The layer's copies are spectators, and whatever the equation names is added to them. Every structure has that same count, which stay whole on the slab but are arranged anew, and its energy is taken against the layer alone, as its own search arranged it, which needn't be the lowest way. What is added can squeeze the spectators into the rest of a small cell, which can cost more than on a wide face at this coverage. Only a metal atom that is added, bare or in a complex, may bond to spectators, and not if one of its ligands is their like. Any other bond to one counts as another species, and so as another step. Whether such a layer would form, or last at a process's temperature, isn't tested here.", "the_layer_alone_in_rev-vdW-DF2": {"copies_by_their_bonds": {"I to 1 Al": 5, "I to 2 Al": 3, "I to 3 Al": 2}}, "known_errors": ["Against 9 binding energies of H, O and small molecules on Ru, Rh and Ir, derived from measurements, the mean absolute error was 0.33 eV (29% of the mean size) in rev-vdW-DF2, 0.49 (43%) in r²SCAN+rVV10, 0.33 (29%) in optB88-vdW and 0.29 (25%) in RPBE. In rev-vdW-DF2, all of them were too strong. RPBE's error is mostly that of NH₃ and two alkanes, which it binds too weakly or not at all. In rev-vdW-DF2, 7 differences between them of over 0.2 eV (0.61 on average) were 25% off, and 100% had the right sign. So rev-vdW-DF2 missed our pass mark (0.2 eV and 25%, with differences under 50% off and 85% right in sign). Trends between faces are barely tested. No measured case had a halogen, a precursor or a large ligand, or was on Mo or a compound.", "In all 26 whole reactions that were checked against tabulated enthalpies (of metal halides, carbonyls and RuO₄), all four methods put the way from the gaseous precursor to the film too far uphill, by a mean 1.6 to 1.9 eV a molecule (47% to 57% of the mean size). Their spread doesn't show this error, and how it's shared among the steps is unknown.", "That check is of clean faces. Among spectators only two values were checked, water's binding among O on Ru and CO's barrier to burning among O on Rh (with 0.44 of a layer, against the measured 0.5), and the mean absolute error was 0.18 eV (20% of the mean size) in rev-vdW-DF2, 0.33 (37%) in r²SCAN+rVV10, 0.18 (21%) in optB88-vdW and 0.27 (30%) in RPBE. These are too few for a pass.", "A lower arrangement may exist. A fragment that is no step's reactant has seldom had such a start.", "Of 161 random states and tops on covered faces, a search twice as long from another seed found one lower by over 0.1 eV for 29 (18%), by 1.12 eV at most, and only a higher one for 25. It found one for 1 of the 2 that had none.", "In 14 random cases with no spin in the narrower cells, VASP's r²SCAN+rVV10 gave the saddles' heights over their two ends within 0.008 eV of this program's on average (1.0% of their mean size), and 0.04 eV at worst."], "search": "The learned potential PET-MAD relaxed 112 starts, and then 96 changes to the lowest. The starts brought the free molecule down onto the layer or into a hole in it, or took its poses from the clean face, so a lower form may lie behind a barrier. Some were set aside, as a spectator rose out of contact with the slab (5 starts); two spectators came within bonding distance (3 starts); one of the slab's atoms left its site (2 starts); it broke up (1 start). Another learned potential relaxed the lowest again. DFT relaxed 6 of the proposed structures.", "reaction": "AlH(CH3)2(g) → AlH(CH3)2*", "its_energy_eV": {"covered": {"rev-vdW-DF2": -1.11, "r²SCAN+rVV10": -1.16, "optB88-vdW": -1.19, "RPBE": -0.02, "range": "1.17 eV, 134% of their mean size (0.08 eV without RPBE)", "signs": "too near zero to tell"}, "clean": {"rev-vdW-DF2": -1.53, "r²SCAN+rVV10": -1.71, "optB88-vdW": -1.57, "RPBE": -0.97}}, "rise_from_the_clean_face_eV": {"rev-vdW-DF2": 0.42, "r²SCAN+rVV10": 0.55, "optB88-vdW": 0.37, "RPBE": 0.95, "range": "0.58 eV, 101% of their mean size (0.18 eV without RPBE)", "signs": "agree"}, "entrance": "PET-MAD pressed the molecule through the layer onto the slab and lifted it off in several ways, and DFT relaxed only the highest point of the lowest one or two, with the height of its centre held and springs that keep its bonds from stretching far, which can raise it. A point whose layer then moved by over 0.8 Å is passed over, so the easiest way in may be lower. It lay 5.5 Å from the slab, and at -0.22 eV against the free molecule in rev-vdW-DF2. So no clear barrier over the gas was seen, but the potential may hide one further in. The layer moved by up to 0.4 Å in that relaxation, so a point further in may lie higher.", "in_rev-vdW-DF2": {"bonded": "H to 1 Al; Al to a spectator's I (×2)", "bonded_on_the_clean_face": "Al to 3 Al; H to 1 Al", "bonds_to_the_slab_Å": {"H10–Al(s)": [1.69]}, "own_bonds_Å": {"Al1–C2": 1.97, "Al1–C6": 1.96, "Al1–H10": 1.74}, "bader_charge_e": -0.08, "bader_charges_e": {"Al1": 2.2, "C2": -0.71, "C6": -0.72}, "work_function_eV": {"the_layer_alone": 4.96, "with_it": 4.94}, "wavenumbers_cm-1": "76 110 124 126 143 158 170 194 202 544 572 630 640 671 685 696 724 1175 1179 1390 1394 1394 1401 1711 2915 2926 2987 2997 2999 3026", "to_the_nearest_spectators_Å": ["Al1–I(l) 2.81", "Al1–I(l) 3.03", "H3–I(l) 3.17"], "structure_Å": "Al1 0.00 0.00 3.08; C2 1.87 -0.20 3.67; H3 2.58 -0.44 2.87; H4 1.92 -1.02 4.41; H5 2.23 0.72 4.17; C6 -1.56 -0.13 4.26; H7 -2.52 -0.05 3.73; H8 -1.56 -1.09 4.80; H9 -1.51 0.68 5.00; H10 -0.39 -0.01 1.39; Al(s) 0.08 -0.24 -0.22; I(l) -0.02 2.75 2.50; I(l) 0.20 -2.90 2.23; I(l) 5.72 -0.19 2.47"}, "notes": ["AlH(CH3)2* is bound differently on the clean face (Al to 3 Al; H to 1 Al), so the two faces' values are of unlike states."], "doubts": ["Some of these results are doubtful; see the notes after them."], "notes_on_the_results": {"doubts": ["AlH(CH3)2*, with the layer, moves an atom of the slab by about 0.87 Å, so it doesn't simply lie on the face as that was cut.", "In rev-vdW-DF2 2 of 6 starts of AlH(CH3)2* didn't stay as they were. The lowest of those bonded to a spectator, or changed or pushed off one, 0.11 eV below the given state, which may be short-lived."]}, "run_times": ["a search for a fragment's layers with the learned potential PET-MAD (104 atoms): 2,103 s on 16 vCPUs (AMD EPYC).", "anneals by molecular dynamics, and relaxations with a learned potential, and not DFT (98 atoms): 121 s on one shared H100.", "relaxations with a learned potential, and not DFT, 2 runs (98 to 108 atoms): 1 to 2 s each on one shared H100.", "rev-vdW-DF2 relaxation of a slab in our DFT code, 11 runs (98 to 108 atoms): 149 to 521 s each on 16 vCPUs (AMD EPYC).", "rev-vdW-DF2 single point on a slab in our DFT code, with a search for lower electronic states, 7 runs (98 to 108 atoms): 47 to 1,341 s each on 16 vCPUs (AMD EPYC, Intel Xeon).", "a search for a fragment's poses with the learned potential PET-MAD (98 atoms): 1,267 s on 16 vCPUs (AMD EPYC).", "a search for a fragment's poses among spectators with the learned potential PET-MAD (108 atoms): 1,616 s on 16 vCPUs (AMD EPYC).", "r²SCAN+rVV10 single point on a slab in our DFT code, with a search for lower electronic states, 4 runs (98 to 108 atoms): 124 to 245 s each on 16 vCPUs (AMD EPYC, Intel Xeon).", "optB88-vdW single point on a slab in our DFT code, with a search for lower electronic states, 4 runs (98 to 108 atoms): 40 to 174 s each on 16 vCPUs (AMD EPYC, Intel Xeon).", "RPBE single point on a slab in our DFT code, with a search for lower electronic states, 4 runs (98 to 108 atoms): 41 to 179 s each on 16 vCPUs (AMD EPYC, Intel Xeon).", "rev-vdW-DF2 force constants of an adsorbate by finite differences in our DFT code, 2 runs (108 atoms): 899 to 2,199 s each on 16 vCPUs (AMD EPYC, Intel Xeon).", "rev-vdW-DF2 relaxation with a molecule's height held in our DFT code, with the learned potential PET-MAD choosing the steps, 2 runs (108 atoms): 301 to 315 s each on 16 vCPUs (AMD EPYC)."]}